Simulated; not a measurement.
{"molecule": "BCl2(NCO)", "what": "The cross section and rate for the ionisation of dichloro(isocyanato)borane by electrons, with its polarisability, in the gas", "formula": "CBCl2NO", "ligands": {"NCO": "isocyanato"}, "about": "Each species is calculated as one molecule in vacuum, in its lowest form found. Molecules are chosen to fill series, and some have never been made.", "series": ["The ions of MCl2(NCO), in the gas", "The ions of B(NCO)X2, in the gas", "The ions of BCl2X, in the gas", "The ions of BCl₃₋ₙ(NCO)ₙ, in the gas"], "method": {"structure": "The lowest form found of the neutral, a singlet, from starts that the learned potential OrbMol-v2 proposed. It was relaxed in ωB97X-D3(BJ), in PySCF.", "cross_section": "The binary-encounter-Bethe (BEB) model of Kim and Rudd (Phys. Rev. A 50, 3954), a formula with no fitted constant, on the binding and kinetic energies of Hartree–Fock orbitals from PySCF 2.15.1. Those are in def2-TZVP. The level with the largest share (91%) of the orbital that ωB97X-D3(BJ)'s ion lacks is moved to ωB97M-V's vertical ionisation energy, as is any that lies above that, and the others keep Hartree–Fock's energies, which are often too deep. The rates depend strongly on those levels, so they're rougher than the peak. It's the total over all the ions that a collision gives, but leaves out excitation followed by autoionisation. Orbitals of like energies are listed together. Atoms beyond Ne have that basis uncontracted, and SBKJC core potentials, after Huo and Kim (Chem. Phys. Lett. 319, 576). Ionisation from those cores is left out.", "on_G₀W₀'s_levels": "The same sum, on ωB97X-D3(BJ)'s orbitals in that basis, with their binding energies from PySCF's G₀W₀ (density-fitted, by analytic continuation), and with no level moved. Each estimates a band of the photoelectron spectrum, without spin–orbit coupling, though beyond about 20 eV a real band often breaks up into satellites. Levels that DFT puts deeper than 40 eV only keep DFT's energies, and are marked so. A level's make-up is Löwdin's, in the free atoms' orbitals.", "dipole_and_polarisability": "ωB97M-V without its VV10 term, in PySCF, with all electrons in x2c-TZVPPall and diffuse functions. The polarisability is the electronic part alone, from the dipole in small static fields."}, "checks_against_measurements": ["On 13 measured peak cross sections of main-group molecules (etchants, CO2 and halides of Si, Ga, Ge and Sn), BEB on Hartree–Fock's levels is off by a mean of 1.54 Å² (20.6%), and it misses the limits that were set beforehand (20% in values, 50% in their differences, and 85% of those with the right sign). Its mean signed error is -9.8%, and its largest is 3.71 Å². Its differences between related molecules are 38% off, and 10 of the 11 that are clearly not zero have the right sign. On those 13, BEB on G₀W₀'s levels is off by 22.7%, and misses the limits too. On 7 more (alcohols, oxides of nitrogen and C2H2), which are too few to judge, the two are off by 12.5% and 20.6%, or 16.1% and 19.5% with a rough value for SiMe4.", "The rates, and the cross sections away from the peak, aren't checked.", "On 240 measured photoelectron bands up to 20 eV, of 50 small closed-shell molecules with no metal (matched in order), G₀W₀ is off by a mean of 0.24 eV (1.6%) and at most 1.0 eV, which passes the limit of 3% that was set beforehand. On 58 measured first bands of closed shells, many with heavy atoms, G₀W₀ is off by a mean of 0.15 eV (1.3%) and at most 0.5 eV, which passes the limit of 3% that was set beforehand. Radicals' aren't checked.", "On 16 measured polarisabilities (of hydrides, halides, three metallocenes and OsO4), ωB97M-V is off by a mean of 0.31 Å³ (3.6%), which passes the limit of 6% that was set beforehand, as do its trends. It had no case like this one, so this counts as unchecked."], "vertical_ionisation_energy_eV": {"ωB97M-V": 11.56, "PBE0-D3(BJ)": 11.18, "r²SCAN-D4": 10.88, "B2GP-PLYP-D3(BJ)": 11.76, "CCSD(T)": 11.65}, "Hartree–Fock_orbitals_[binding_eV,kinetic_eV,electrons]": [[12.5, 32.3, 2, "moved to the ionisation energy"], [12.9, 42.2, 2], [13.1, 24.1, 2], [13.2, 38.2, 2], [13.8, 28.8, 2], [14.9, 28.6, 2], [16.3, 31.9, 2], [17.8, 27.9, 2], [18.7, 45.3, 4], [20.7, 69.9, 2], [23.6, 50.3, 2], [30.3, 15.7, 2], [31.4, 17.5, 2], [35.3, 57.6, 2], [41.0, 75.6, 2], [211.1, 296.9, 2], [311.4, 436.0, 2], [424.7, 601.7, 2], [561.9, 794.4, 2]], "BEB_cross_section_Å²": {"12 eV": 0.04, "15 eV": 0.802, "20 eV": 3.0, "30 eV": 6.65, "50 eV": 10.0, "70 eV": 11.0, "100 eV": 10.9, "200 eV": 8.89, "500 eV": 5.32, "1000 eV": 3.25}, "its_peak": {"eV": 82, "Å²": 11.1}, "BEB_rate_coefficient_for_Maxwellian_electrons_m³_per_s": {"kT = 2 eV": {"value": 1.1e-16, "with_the_methods'_highest_and_lowest_ionisation_energies": [1e-16, 1.3e-16]}, "kT = 3 eV": {"value": 1.2e-15, "with_the_methods'_highest_and_lowest_ionisation_energies": [1.2e-15, 1.4e-15]}, "kT = 5 eV": {"value": 1e-14, "with_the_methods'_highest_and_lowest_ionisation_energies": [1e-14, 1.1e-14]}, "kT = 10 eV": {"value": 6.4e-14, "with_the_methods'_highest_and_lowest_ionisation_energies": [6.4e-14, 6.7e-14]}}, "on_G₀W₀'s_levels": {"G₀W₀_levels_[binding_eV,kinetic_eV,electrons,make-up]": [[11.8, 36.1, 2, "68% Cl 3p, 20% N 2p"], [12.1, 45.9, 2, "44% N 2p, 28% Cl 3p"], [12.4, 24.2, 2, "99% Cl 3p"], [12.4, 38.9, 2, "54% Cl 3p, 27% N 2p"], [13.0, 28.4, 2, "86% Cl 3p"], [14.1, 28.5, 2, "54% Cl 3p, 21% B 2p"], [15.3, 32.6, 2, "60% Cl 3p"], [16.6, 28.8, 2, "63% Cl 3p"], [17.0, 44.5, 4, "36% O 2p, 34% C 2p"], [18.2, 71.3, 2, "66% O 2p, 21% O 2s"], [21.1, 49.8, 2, "51% N 2p"], [25.8, 15.9, 2, "78% Cl 3s, 21% B 2p"], [26.7, 18.4, 2, "70% Cl 3s"], [30.1, 58.6, 2, "45% N 2s, 24% C 2p"], [35.1, 76.8, 2, "55% O 2s"], [190.2, 296.4, 2, "99% B 1s", "DFT's"], [284.4, 435.2, 2, "99% C 1s", "DFT's"], [393.4, 601.2, 2, "99% N 1s", "DFT's"], [525.2, 793.7, 2, "100% O 1s", "DFT's"]], "BEB_cross_section_Å²": {"12 eV": 0.0177, "15 eV": 1.1, "20 eV": 3.71, "30 eV": 7.78, "50 eV": 11.4, "70 eV": 12.3, "100 eV": 12.2, "200 eV": 9.83, "500 eV": 5.84, "1000 eV": 3.56}, "its_peak": {"eV": 79, "Å²": 12.4}, "BEB_rate_coefficient_for_Maxwellian_electrons_m³_per_s": {"kT = 2 eV": 1.4e-16, "kT = 3 eV": 1.6e-15, "kT = 5 eV": 1.3e-14, "kT = 10 eV": 7.6e-14}, "agreement": "Its first level, at 11.78 eV, is 2% above ωB97M-V's vertical ionisation energy. Its peak is 12% above that on Hartree–Fock's levels, and its rate at kT = 3 eV is 27% above theirs."}, "in_ωB97M-V": {"dipole_moment_D": 0.06, "mean_polarisability_Å³": 9.46}, "atoms_in_ωB97X-D3(BJ)_Å": "B 0.000 0.000 0.000; Cl 0.800 -1.500 -0.389; Cl 0.833 1.514 -0.290; O -3.071 1.342 1.319; C -2.181 0.714 0.929; N -1.306 -0.022 0.540", "run_times": ["ωB97X-D3(BJ) relaxations of a neutral species, with its vibrations, and its single points in four functionals and with spin–orbit coupling, and its ions at that structure, its Hartree–Fock orbitals and its dipole in small fields, in PySCF (6 atoms): 426 s on 4 vCPUs (AMD EPYC).", "ωB97X-D3(BJ) single points of a neutral and its cation, with the neutral's Hartree–Fock orbitals and G0W0 levels, in PySCF (6 atoms): 59 s on 4 vCPUs (Intel Xeon)."]}